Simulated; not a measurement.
{"formula": "Na2AgPaS4", "space_group": "P2/m", "property": "Bader charges", "method": {"name": "r²SCAN, with Bader's analysis of the density", "program": "our DFT code", "known_error": "In our tests on over 100 crystals, our DFT code's and VASP's mean charges of an element differed by 0.01 e in the median, and by about 0.3 e at most, in perchlorates, where our DFT code's match a calculation with all the electrons."}, "notes": ["Sites are numbered by element in the order of the structure's list, and are given only where an element's atoms differ by 0.05 e or more.", "A Bader charge is not an oxidation state: in a salt it's usually smaller, and in an alloy it also counts how the atoms share the space.", "Our own script averages the atoms' charges, and gives any maximum of the density on a bond between two like atoms of a non-metal or metalloid to those atoms.", "The values leave out spin–orbit coupling.", "The remaining notes are on the crystal's structure and ground state.", "Few compounds of Pa have been made, so a missing competing phase is likelier than usual.", "r²SCAN puts Cu's and Ag's filled d levels too high, so such a compound's gap is typically 0.6 to 1.1 eV too narrow, and can close.", "With spin–orbit coupling a gap in r²SCAN is usually too narrow, so it needn't be nearer the real one than the gap without."], "values": {"mean_charges_e": {"Na": 0.86, "Ag": 0.5, "Pa": 2.34, "S": -1.14}, "charges_of_unlike_sites_e": {"S1": -1.11, "S2": -1.18}, "mean_basin_volumes_Å3": {"Na": 9.3, "Ag": 18.9, "Pa": 18.8, "S": 30.1}}, "structure": {"cell": {"a": 6.537, "b": 4.066, "c": 6.993, "beta": 108.13}, "sites": [["Na", "1a", 0, 0, 0], ["Na", "1e", 0.5, 0.5, 0], ["Ag", "1f", 0, 0.5, 0.5], ["Pa", "1g", 0.5, 0, 0.5], ["S", "2m", 0.2631, 0, 0.7317], ["S", "2n", 0.2683, 0.5, 0.2741]], "relaxed_in": "r²SCAN", "starting_structure": "a calculated one from the Alexandria database"}, "ground_state": {"method": "r²SCAN", "program": "our DFT code", "energy_above_hull_meV_per_atom": 28, "magnetic_order": "none"}, "run_times": {"this_property": ["Our DFT code, r²SCAN single point with Bader charges (8 atoms, 240 k-points): 41 s on 4 vCPUs (Intel Xeon)."]}}